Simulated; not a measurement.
{"formula": "RbPb2BiCl8", "space_group": "P2/m", "property": "electric field gradients and quadrupole couplings", "method": {"name": "r²SCAN+rVV10", "program": "dft", "known_error": "In our tests on 74 crystals, 83 quadrupole couplings of various elements lay typically 10% from the measured ones, and within 25% four times in five, though small ones can be far off."}, "notes": ["The gradients are for atoms at rest. Vzz is the tensor's principal value of largest size. A coupling is the size of eQVzz/h, for the isotope's tabulated quadrupole moment Q (Stone, IAEA, INDC(NDS)-0833, 2021, and for Bi arXiv:2503.19488). A site's number counts its element's sites in the structure's order. The gradients are calculated with harder PAW data than usual, which can change the gradients at elements other than Bi by about a tenth.", "Spin–orbit coupling is left out, which can move the gradients at and beside Pb and Bi. In our tests it moved some heavy elements' by next to nothing, and Bi's in Bi₂Se₃ by over half.", "The remaining notes are on the crystal's structure and ground state.", "Without spin–orbit coupling, the gap in r²SCAN+rVV10 of a compound of Pb, Bi or Po can be far wider than the real one, as it is in PbTe and Bi₂Te₃.", "With spin–orbit coupling a gap in r²SCAN+rVV10 is usually too narrow, so it needn't be nearer the real one than the gap without."], "caution": "Some of these results are doubtful; see the notes after them.", "values": {"sites": {"Rb": {"Vzz_1e21_V_per_m2": 2.7, "asymmetry": 0.22, "isotope": "87Rb", "quadrupole_coupling_size_MHz": 8.72, "highest_NQR_line_MHz": 4.39}, "Pb": {"Vzz_1e21_V_per_m2": 11.2, "asymmetry": 0.85}, "Bi": {"Vzz_1e21_V_per_m2": 6.0, "asymmetry": 0.13, "Vzz_axis": "at 78° to its shortest bond (to Cl)", "isotope": "209Bi", "quadrupole_coupling_size_MHz": 61.3, "highest_NQR_line_MHz": 10.2}, "Cl1": {"Vzz_1e21_V_per_m2": 6.54, "asymmetry": 0.67, "isotope": "35Cl", "quadrupole_coupling_size_MHz": 12.9, "highest_NQR_line_MHz": 6.92}, "Cl2": {"Vzz_1e21_V_per_m2": 10.1, "asymmetry": 0.81, "isotope": "35Cl", "quadrupole_coupling_size_MHz": 20.0, "highest_NQR_line_MHz": 11.0}, "Cl3": {"Vzz_1e21_V_per_m2": 11.4, "asymmetry": 0.37, "isotope": "35Cl", "quadrupole_coupling_size_MHz": 22.5, "highest_NQR_line_MHz": 11.5}}}, "structure": {"cell": {"a": 6.619, "b": 8.913, "c": 6.577, "beta": 90.41}, "sites": [["Rb", "1a", 0, 0, 0], ["Pb", "2l", 0.5, 0.2485, 0.5], ["Bi", "1b", 0, 0.5, 0], ["Cl", "2m", 0.2596, 0, 0.6021], ["Cl", "2n", 0.231, 0.5, 0.6549], ["Cl", "4o", 0.2548, 0.2844, 0.1387]], "relaxed_in": "r²SCAN+rVV10", "starting_structure": "a calculated one from the Alexandria database"}, "ground_state": {"method": "r²SCAN+rVV10", "program": "dft", "energy_above_hull_meV_per_atom": 77, "magnetic_order": "none"}, "notes_on_the_results": {"notes": ["By Löwdin's projections, Bi's p orbital along the axis of Vzz holds 0.59 electrons, and the two across it 0.60 each on average. These counts move charge from anions to cations, so they compare only between sites with like neighbours, and to about 0.03 electron. In our tests an imbalance of under 0.2 electron followed the gradient poorly.", "Where the asymmetry is near 1, Vzz's sign and axis say little."]}, "run_times": {"this_property": ["r²SCAN+rVV10 single point with electric field gradients (12 atoms, 96 k-points, 800 eV cutoff): 41 s on 16 vCPUs (Intel Xeon).", "r²SCAN+rVV10 single point (12 atoms, 96 k-points): 15 s on 16 vCPUs (Intel Xeon).", "Together these used 15 vCPU-minutes."]}}